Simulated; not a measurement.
{"formula": "ScZr5Al3", "space_group": "P6_3/mcm", "property": "relaxed structure and formation energy", "method": {"name": "r²SCAN", "program": "dft", "known_error": "On alloys and other crystals with few anions or none in our tests, it missed measured formation enthalpies by 0.05 eV per atom and volumes by 1.5% on average. Its competing phases and elements may have used any of our builds. Put on one zero, their energies agreed within 0.13 meV per atom in nine of ten, but about one magnetic run in fifty ended in another state."}, "notes": ["A learned potential took the relaxation's first steps, and DFT finished it. No distortion of lower symmetry was looked for, except any that an order of spins or orbitals brings, so the crystal may be unstable against one.", "The hull is built from a list of measured and predicted phases of these elements, in the same method. Most of those were relaxed by a learned potential and then loosely by DFT, which in a few left the potential's cell as it was.", "In our tests the cohesive energies of 22 transition metals missed by 0.4 eV per atom on average, and a compound carries its elements' errors in proportion.", "The states at the Fermi level are averaged over about 0.1 eV.", "A label such as Zr1 counts that element's sites, in the structure's order.", "The formation energy is relative to hcp Sc (ferromagnetic in r²SCAN, unlike the real metal; the moments lower that metal by about 40 meV per Sc atom), ω-Zr (lower in r²SCAN than its usual form) and fcc Al.", "Our list of phases has no other structure of this formula, so none was compared.", "r²SCAN can give a metal moments that are too large, or that the real one lacks, and can choose the wrong order."], "values": {"formation_energy_eV_per_atom": -0.384, "energy_above_hull_meV_per_atom": 18, "cohesive_energy_eV_per_atom": 5.19, "band_gap_eV": 0.0, "states_at_fermi_level_per_eV_per_atom": 0.72, "unenhanced_sommerfeld_coefficient_mJ_per_K2_per_mol_of_atoms": 1.7, "density_g_per_cm3": 5.2, "volume_Å3_per_atom": 20.64, "magnetic_order": "ferromagnetic", "kind_of_order_is_decided_in_this_method": true, "net_moment_μB_per_formula_unit": 0.97, "dimensions_of_bonding": 3, "is_polar": false, "nearest_neighbours_Å": {"Zr–Al": 2.81, "Sc–Sc": 2.97, "Zr–Zr": 2.97}, "neighbours": {"Sc": "2 Sc at 2.97 Å, 6 Zr at 3.18 Å and 6 Al at 3.23 Å", "Zr1": "8 Zr (2 at 2.97 and 6 at 3.21 Å) and 6 Al at 3.18 Å", "Zr2": "5 Al (1 at 2.81, 2 at 2.84 and 2 at 2.97 Å), 2 Sc at 3.18 Å and 4 Zr at 3.21 Å", "Al": "9 Zr at 2.81 to 3.18 Å and 2 Sc at 3.23 Å"}, "lowest_mixture_of_other_formulas": [{"formula": "Zr4Al3", "space_group": "P6/mmm", "share_of_atoms": 0.467, "formation_energy_eV_per_atom": -0.512, "structure_is_from": "the Materials Project"}, {"formula": "Zr3Al", "space_group": "Pm-3m", "share_of_atoms": 0.385, "formation_energy_eV_per_atom": -0.309, "structure_is_from": "the Materials Project"}, {"formula": "Sc3Al", "space_group": "P6_3/mmc", "share_of_atoms": 0.148, "formation_energy_eV_per_atom": -0.295, "structure_is_from": "the Materials Project"}], "energy_above_that_mixture_meV_per_atom": 18}, "structure": {"cell": {"a": 8.496, "c": 5.943}, "sites": [["Sc", "2b", 0, 0, 0], ["Zr", "4d", "1/3", "2/3", 0], ["Zr", "6g", 0.3313, 0, 0.25], ["Al", "6g", 0.6626, 0, 0.25]], "relaxed_in": "r²SCAN", "before_relaxation": {"source": "a calculated one from the Alexandria database", "space_group": "P6_3/mcm", "cell": {"a": 8.497, "c": 5.95}, "sites": [["Sc", "2b", 0, 0, 0], ["Zr", "4d", "1/3", "2/3", 0], ["Zr", "6g", 0.3318, 0, 0.25], ["Al", "6g", 0.6632, 0, 0.25]]}}, "notes_on_the_results": {"notes": ["The relaxed crystal is itself among the listed phases, one from Alexandria."]}, "run_times": {"relaxation_and_ground_state": ["The learned potential PET-MAD, first guess at the structure, which DFT may not use (18 atoms): 18 s on 4 vCPUs (AMD EPYC).", "r²SCAN single point, 2 runs (18 atoms): 15 s (175 k-points, light settings) and 23 s (36 k-points, spin-polarised) on 4 vCPUs (AMD EPYC).", "r²SCAN single point, 14 runs (spin-polarised): from 10 s (18 atoms, 175 k-points, light settings) to 3.1 min (72 atoms, 108 k-points) on 16 vCPUs, summing to 14 min.", "r²SCAN relaxation, 3 runs (spin-polarised): from 20 s (18 atoms, 175 k-points, 4 steps) to 1.8 min (36 atoms, 100 k-points, 7 steps) on 16 vCPUs (AMD EPYC), summing to 3.5 min.", "r²SCAN single point, 2 runs (spin-polarised, light settings): 37 s (18 atoms, 175 k-points) and 1.9 min (36 atoms, 126 k-points) on 16 vCPUs (AMD EPYC).", "r²SCAN single point with band energies (18 atoms, 432 k-points, bands at 78 k-points, spin-polarised): 33 s on 16 vCPUs (AMD EPYC).", "Together these used 5.5 vCPU-hours."]}}